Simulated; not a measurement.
{"subject": "Segregation of Al in place of Mo to the coincidence interface of tetragonal MoSi2(110) with two sheets of graphene", "series": ["Guests in place of Mo at the coincidence interface of tetragonal MoSi2(110) with two sheets of graphene, in which the guest changes", "Al in place of Mo at the interfaces of MoSi2 (C11b), in which the other material or the faces that meet changes"], "method": "Plane-wave PAW r²SCAN+rVV10, at a cutoff of 450 eV, with no spin–orbit coupling, zero-point energy or entropy. The periodic cell has 124 sites and one guest for every 0.71 nm² of the interface, 9.0 Å from its images. Its size is fixed, and its second interface, whose atoms are held, is 14.6 Å away across the MoSi2. The learned potential PET-MAD proposed forms at the interface from 65 starts. r²SCAN+rVV10 relaxed 6 of those forms, mostly the likeliest to be lowest. The perfect crystal, in a cell of 81 sites, was searched likewise. Throughout, the perfect crystal included, the guest replaces one Mo atom. It may prefer another sort of site, which isn't compared here. A guest beside a vacancy wasn't tried, and a large one may lie lower there. Nor was it tried on the sites of the C or inside that, where it may lie lower. Relaxations ran to 0.015 eV/Å, looser than the program's default, on 6 k-points with a Gaussian smearing of 0.25 eV. Each energy is a single point on 36 k-points, at a smearing of 0.15 eV, with a search for lower electronic states, extrapolated to no smearing. In those the program solves a few k-points and interpolates to the rest, which isn't its default, and the search's trials take a coarser mesh. The other cells' meshes are about as dense. The other methods are such single points on r²SCAN+rVV10's lowest structures, scaled to their own volume of MoSi2: rev-vdW-DF2 (390 eV, lengths × 1.0065) and RPBE+D4 (390 eV, lengths × 0.9919). Neighbours are an element's atoms up to 1.25 times as far as its nearest. A segregation energy is a form's energy less that of the guest's lowest form in the perfect crystal, so a negative one means that the interface binds it. The perfect crystal's lowest form was also relaxed in r²SCAN in a cell of 432 sites. That changes its lowest energy by -0.36 eV in r²SCAN, -0.29 eV in RPBE and -0.30 eV in rev-vdW-DF2, and the segregation energies count from there. r²SCAN+rVV10 takes r²SCAN's change. RPBE+D4 takes RPBE's change. Whether the guest would dissolve or precipitate isn't tested.", "known_errors": "In our tests on 6 cases at interfaces, twice the area moved the lowest segregation energy by 0.04 eV on average (8% of the mean size, and at most 0.11 eV), and the change in the work of separation by 0.07 eV on average (8% of the mean size, and at most 0.18 eV). Harder searches on other potentials found a form over 0.05 eV lower, in the bulk or at the interface, in none of 20 random cases, and on the faces in 4 of 20. None of those tests had a compound wire or SiO2. In MoSi2 and WSi2 a defect's energy can converge slowly with the cell's size. So a weak binding's sign may differ at a lower coverage. ", "lab_check": "Too few measurements could be compared to pass or fail our segregation energies at interfaces. Against the only one, a loosely measured enthalpy at Al's interface with Al₂O₃, r²SCAN bound the guest too weakly, by 57% of the measured size.", "clean_interface": {"method": "r²SCAN+rVV10", "surface_cells_of_wire_and_partner": [4, 13], "angle_between_their_shortest_lattice_vectors_deg": 13.9, "wire_strain_percent": 0, "partner_principal_strains_percent": [2.1, 1.8], "wire_thickness_A": 14.6, "partner_thickness_A": 6.7, "wire_atoms_in_a_full_layer": 12, "wire_atoms_added_at_the_interface": 0, "wires_outer_layers": [{"atoms": 12, "spacing_from_the_partners_first_layer_A": 3.38}], "pairs_across_the_interface": {"Mo-C": {"shortest_A": 3.4}, "Si-C": {"shortest_A": 3.37}}, "work_of_separation_J_m2": 0.48, "work_of_parting_one_layer_within_the_wire_J_m2": 4.67, "found_by": "learned potentials' searches over translations and the number of the wire's formula units, with the lowest forms relaxed in r²SCAN+rVV10. The orientation and termination were chosen, and the interface was kept sharp."}, "in_the_perfect_crystal": [{"form": "in place of Mo", "r²SCAN+rVV10": {"site_without_the_guest": {"neighbours": "10 Si at a mean 2.60 Å and 4 Mo at a mean 3.20 Å", "Voronoi_volume_A3": 13.2}, "guest_to_neighbours_A": {"Si": [2.62, 2.62, 2.67, 2.67, 2.67, 2.67, 2.67, 2.67, 2.67, 2.67], "Mo": [3.2, 3.2, 3.2, 3.2]}, "guest_Voronoi_volume_A3": 14.0, "largest_move_of_the_host_A": 0.07, "guest_Bader_charge_e": 2.09}}], "at_the_interface": [{"form": "in place of Mo, 1.7 Å from the plane (the roomiest site)", "such_places_per_nm2": 1.42, "r²SCAN+rVV10": {"site_without_the_guest": {"neighbours": "8 Si at a mean 2.58 Å and 2 Mo at a mean 3.16 Å", "Voronoi_volume_A3": 15.9}, "guest_to_neighbours_A": {"Si": [2.59, 2.59, 2.68, 2.68, 2.69, 2.69, 2.69, 2.7], "Mo": [3.11, 3.11]}, "guest_Voronoi_volume_A3": 17.1, "largest_move_of_the_host_A": 0.17, "guest_Bader_charge_e": 1.59, "segregation_energy_eV": -3.03}}, {"form": "in place of Mo, 1.7 Å from the plane", "such_places_per_nm2": 1.42, "r²SCAN+rVV10": {"site_without_the_guest": {"neighbours": "8 Si at a mean 2.59 Å, 2 Mo at a mean 3.16 Å and 8 C at a mean 3.87 Å", "Voronoi_volume_A3": 15.9}, "guest_to_neighbours_A": {"Si": [2.6, 2.6, 2.68, 2.68, 2.69, 2.69, 2.7, 2.7], "Mo": [3.11, 3.12]}, "guest_Voronoi_volume_A3": 17.2, "largest_move_of_the_host_A": 0.14, "guest_Bader_charge_e": 1.59, "segregation_energy_eV": -2.97}}, {"form": "in place of Mo, 1.7 Å from the plane", "such_places_per_nm2": 1.42, "r²SCAN+rVV10": {"site_without_the_guest": {"neighbours": "8 Si at a mean 2.58 Å, 2 Mo at a mean 3.16 Å and 8 C at a mean 3.87 Å", "Voronoi_volume_A3": 15.9}, "guest_to_neighbours_A": {"Si": [2.6, 2.6, 2.68, 2.68, 2.69, 2.69, 2.69, 2.69], "Mo": [3.11, 3.12]}, "guest_Voronoi_volume_A3": 17.2, "largest_move_of_the_host_A": 0.18, "guest_Bader_charge_e": 1.59, "segregation_energy_eV": -2.97}}, {"form": "in place of Mo, 3.9 Å from the plane (the tightest site)", "such_places_per_nm2": 1.42, "r²SCAN+rVV10": {"site_without_the_guest": {"neighbours": "10 Si at a mean 2.60 Å and 4 Mo at a mean 3.17 Å", "Voronoi_volume_A3": 13.1}, "guest_to_neighbours_A": {"Si": [2.65, 2.65, 2.65, 2.65, 2.66, 2.66, 2.66, 2.66, 2.75, 2.75], "Mo": [2.9, 2.92, 3.31, 3.32]}, "guest_Voronoi_volume_A3": 14.0, "largest_move_of_the_host_A": 0.22, "guest_Bader_charge_e": 2.06, "segregation_energy_eV": -0.67}}], "lowest_form": {"segregation_energy_eV": {"r²SCAN+rVV10": -3.03, "rev-vdW-DF2": -2.96, "RPBE+D4": -2.85}, "agreement": "The methods agree on the sign. In r²SCAN+rVV10, rev-vdW-DF2 and RPBE+D4 the interface binds the guest. They span 0.18 eV, or 6% of the largest."}, "cohesion": {"method": "The cell is parted between its two materials by 13 Å of vacuum, with a dipole correction, and relaxed. The change in the work of separation is the guest's energy on the faces less that in its lowest form at the interface (Rice and Wang's measure), so a positive one strengthens it and a negative one embrittles it. This is ideal brittle parting, with no plasticity, and it matters only as far as the guest gathers there. r²SCAN+rVV10 relaxed 1 of the potential's forms on the faces. The two materials stay joined at the cell's second interface.", "lab_check": "This sort missed its lab check, of the sign of a guest's effect on adhesion. With the guest in the lowest form that counted on either face, r²SCAN (in some cases r²SCAN+rVV10) had the right sign in 12 of 13 cases where it lowers a measured adhesion, and in 6 of 11 where it raises one (3 of 11 before we found values on oxides' faces unsound, and stopped counting them). With the guest kept on the wire's face those were 9 of 13 and 9 of 11. Most of the measurements are loose, and a bare face can be far more reactive than a real one.", "with_the_guest_on_the_face_of_the_wire": {"form": "in place of Mo, in the outermost plane of the face of MoSi2", "r²SCAN+rVV10": {"site_without_the_guest": {"neighbours": "8 Si at a mean 2.58 Å and 2 Mo at a mean 3.15 Å"}, "guest_to_neighbours_A": {"Si": [2.59, 2.59, 2.68, 2.68, 2.71, 2.71, 2.71, 2.71], "Mo": [3.09, 3.09]}, "largest_move_of_the_host_A": 0.14, "guest_Bader_charge_e": 1.53, "change_in_work_function_eV": 0.18, "segregation_energy_eV": -3.23}, "change_in_work_of_separation_eV_per_guest": {"r²SCAN+rVV10": -0.2, "rev-vdW-DF2": -0.12, "RPBE+D4": -0.24}, "at_this_coverage": {"r²SCAN+rVV10": {"J_m2": -0.05, "percent_of_the_clean_work": -9.5}}, "agreement": "The methods agree on the sign. In r²SCAN+rVV10, rev-vdW-DF2 and RPBE+D4 it lowers the work of this parting, which may not be the easiest. They span 0.12 eV, or 50% of the largest."}, "with_the_guest_on_the_face_of_the_other_material": "No form there counted, so there's no value, though that parting may be the easier one."}, "structure": {"about": "The lowest form at the interface, relaxed in r²SCAN+rVV10, in Å, from the guest outwards. The interface is normal to z.", "cell": [[9.019, 0.0, 0.0], [4.488, 7.823, 0.0], [0.143, -0.216, 21.327]], "atoms": "Al 0.00 0.00 0.00; Si 1.13 0.65 -2.24; Si -1.13 -0.65 -2.24; Si 2.31 1.34 0.10; Si -2.32 -1.34 0.11; Si 2.30 -1.39 0.13; Si 0.05 -2.69 0.12; Si -0.06 2.69 0.12; Si -2.30 1.39 0.12; Mo 1.12 -1.94 -2.16; Mo -1.12 1.94 -2.16; C 0.29 -1.17 3.51; C -1.10 -0.76 3.51; C 1.33 -0.16 3.51; C -1.45 0.64 3.51; C 0.98 1.24 3.51; C -0.41 1.64 3.51; Si 3.40 -0.65 -2.13; Si 1.13 3.27 -2.14; Si -1.13 -3.27 -2.14; Si -3.40 0.65 -2.13; C 0.64 -2.57 3.52; Mo 0.00 0.00 -4.44; Mo 3.36 1.95 -2.17; Mo -3.36 -1.94 -2.17; C -2.14 -1.77 3.51; C 2.72 -0.57 3.51; Mo 4.51 0.01 0.01; Mo -2.25 -3.91 0.01; Mo 2.26 -3.91 0.00; C -2.84 1.04 3.50; C 2.02 2.24 3.51; C -0.76 3.05 3.51; C -0.40 -3.57 3.51; C 2.03 -2.97 3.51; C -1.78 -3.17 3.50; C 3.07 -1.97 3.52; Si -0.01 2.60 -4.42; Si 2.25 -1.31 -4.42; Si -2.25 1.31 -4.42; Si 0.01 -2.61 -4.42; Si 2.27 1.31 -4.44; Si -2.27 -1.31 -4.44; C 3.75 0.44 3.51; C -3.52 -1.37 3.51; Si 4.47 2.59 0.12; Si -4.48 -2.59 0.13; C -3.88 0.04 3.50; C 3.40 1.84 3.52; C 1.67 3.65 3.49; C -2.15 3.45 3.50; C -4.56 -2.37 3.51; Mo -2.27 3.91 -4.40; Mo 2.24 3.91 -4.41; Mo -4.51 0.00 -4.42; C 4.44 2.85 3.51; C -4.21 -3.77 3.51; C -0.08 0.40 6.79; Si 1.12 0.64 -6.69; Si -1.12 -0.65 -6.69; Si 4.49 2.60 -4.42; Si -4.50 -2.61 -4.42; Si 5.63 3.27 -2.14; Si -5.64 -3.26 -2.14; C -1.12 -0.60 6.79; C 1.31 0.00 6.79; Mo -1.13 1.95 -6.67; Mo 1.13 -1.96 -6.67; C -0.43 1.80 6.81; C -0.77 -2.01 6.79; C 1.66 -1.40 6.81; C 5.83 2.45 3.50; C -2.51 -0.20 6.79; C 0.62 -2.41 6.81; C 2.34 1.00 6.79; C -1.82 2.21 6.80; C 0.61 2.81 6.80; C -2.86 1.20 6.79; C 2.00 2.41 6.79; Si 1.13 3.26 -6.68; Si -3.39 0.64 -6.68; Si 3.39 -0.65 -6.68; Si -1.13 -3.27 -6.68; C -1.80 -3.01 6.79; C 3.05 -1.81 6.79; Mo 3.38 1.95 -6.67; Mo -3.38 -1.96 -6.67; C -3.55 -1.20 6.80; C 3.73 0.60 6.79; C 0.97 -3.81 6.78; C 4.08 -0.80 6.79; C -3.19 -2.61 6.82; C -2.17 3.61 6.78; C 3.04 3.41 6.78; C 4.77 1.60 6.79; C 4.42 3.01 6.78; C -4.23 -3.61 6.80; Mo 0.00 0.00 -8.92; Si -2.24 1.31 -8.96; Si -0.02 2.59 -8.96; Si 5.64 3.26 -6.68; Si 0.02 -2.60 -8.96; Si 2.24 -1.32 -8.96; Si -5.64 -3.27 -6.68; Si 2.27 1.31 -8.96; Si -2.27 -1.32 -8.96; C -5.62 -3.21 6.79; Mo 2.25 3.90 -8.91; Mo -4.51 -0.01 -8.91; Mo -2.26 3.91 -8.91; Si -0.95 -0.86 10.14; Si 1.24 0.41 10.16; Si 4.49 2.59 -8.96; Si -4.49 -2.61 -8.96; Mo -0.99 1.74 10.20; Mo 1.27 -2.18 10.21; Si -3.26 0.41 10.16; Si 1.30 3.05 10.15; Si -1.00 -3.50 10.16; Si 3.56 -0.87 10.16; Mo -3.23 -2.19 10.20; Mo 3.53 1.72 10.21; Si -5.52 -3.50 10.14; Si 5.80 3.05 10.17"}, "run_times": ["r²SCAN+rVV10 stresses of the perfect crystal, for its lattice, in the DFT code (3 atoms): 45 s on 16 vCPUs (AMD EPYC).", "relaxations with the learned potential PET-MAD, which propose the guest's sites, 3 runs (81 to 124 atoms): 47 to 456 s each on 16 vCPUs (AMD EPYC, Intel Xeon).", "r²SCAN+rVV10 relaxation, 14 runs (81 to 124 atoms): 80 to 762 s each on 8 vCPUs (AMD EPYC, AMD EPYC 9755, Intel Xeon, Intel Xeon 6975P-C).", "r²SCAN+rVV10 single point, with a search for lower electronic states, in the DFT code, 7 runs (81 to 124 atoms): 276 to 702 s each on 8 vCPUs (AMD EPYC, AMD EPYC 9755, Intel Xeon 6975P-C).", "rev-vdW-DF2 stresses of the perfect crystal, for its lattice, in the DFT code (3 atoms): 36 s on 16 vCPUs (Intel Xeon).", "rev-vdW-DF2 single point, with a search for lower electronic states, in the DFT code, 8 runs (81 to 124 atoms): 112 to 451 s each on 8 vCPUs (AMD EPYC, AMD EPYC 9755, Intel Xeon, Intel Xeon 6975P-C).", "RPBE+D4 stresses of the perfect crystal, for its lattice, in the DFT code (3 atoms): 41 s on 16 vCPUs (AMD EPYC).", "RPBE+D4 single point, with a search for lower electronic states, in the DFT code, 6 runs (81 to 124 atoms): 114 to 525 s each on 8 vCPUs (AMD EPYC, AMD EPYC 9755, Intel Xeon).", "r²SCAN+rVV10 single point, with a search for lower electronic states, in the DFT code (124 atoms): 36 s on one H200.", "r²SCAN+rVV10 single point, with a search for lower electronic states, in the DFT code (124 atoms): 417 s on 16 vCPUs (AMD EPYC).", "r²SCAN relaxation (81 atoms): 60 s on 8 vCPUs (AMD EPYC).", "r²SCAN single point, with a search for lower electronic states, in the DFT code, 2 runs (81 atoms): 231 to 518 s each on 8 vCPUs (AMD EPYC, Intel Xeon).", "PBEsol stresses of the perfect crystal, for its lattice, in the DFT code (3 atoms): 20 s on 16 vCPUs (AMD EPYC).", "PBEsol single point, with a search for lower electronic states, in the DFT code, 2 runs (81 atoms): 78 to 136 s each on 8 vCPUs (AMD EPYC, Intel Xeon).", "RPBE stresses of the perfect crystal, for its lattice, in the DFT code (3 atoms): 19 s on 16 vCPUs (AMD EPYC).", "RPBE single point, with a search for lower electronic states, in the DFT code, 2 runs (81 atoms): 99 to 119 s each on 8 vCPUs (AMD EPYC).", "r²SCAN relaxation (432 atoms): 21 s on one H100.", "r²SCAN single point, with a search for lower electronic states, in the DFT code, 2 runs (432 atoms): 69 to 109 s each on one H100.", "PBEsol single point, with a search for lower electronic states, in the DFT code, 2 runs (432 atoms): 27 to 35 s each on one H100.", "RPBE single point, with a search for lower electronic states, in the DFT code, 2 runs (432 atoms): 30 to 32 s each on one H100.", "rev-vdW-DF2 single point, with a search for lower electronic states, in the DFT code, 2 runs (432 atoms): 34 to 42 s each on one H100."]}